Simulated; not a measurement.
{"formula": "RhZn2", "space_group": "Cmcm", "property": "relaxed structure and formation energy", "method": {"name": "r²SCAN", "program": "dft", "known_error": "On alloys and other crystals with few anions or none in our tests, it missed measured formation enthalpies by 0.05 eV per atom and volumes by 1.5% on average. Its competing phases and elements may have used one too. Put on one zero, their energies agreed within 0.13 meV per atom in nine of ten, but about one magnetic run in fifty ended in another state."}, "notes": ["A learned potential took the relaxation's first steps, and DFT finished it. No distortion of lower symmetry was looked for, except any that an order of spins or orbitals brings, so the crystal may be unstable against one.", "The hull is built from a list of measured and predicted phases of these elements, in the same method. Most of those were relaxed by a learned potential and then loosely by DFT, which in a few left the potential's cell as it was.", "In our tests the cohesive energies of 22 transition metals missed by 0.4 eV per atom on average, and a compound carries its elements' errors in proportion.", "The states at the Fermi level are averaged over about 0.1 eV.", "A label such as Zn1 counts that element's sites, in the structure's order.", "The formation energy is relative to fcc Rh and hcp Zn."], "structure": {"cell": {"a": 3.001, "b": 12.97, "c": 4.143}, "sites": [["Rh", "4c", 0, 0.1016, 0.25], ["Zn", "4c", 0, 0.4354, 0.25], ["Zn", "4c", 0, 0.767, 0.25]], "relaxed_in": "r²SCAN", "before_relaxation": {"source": "a calculated one from the Alexandria database", "space_group": "Cmcm", "cell": {"a": 3.032, "b": 13.175, "c": 4.193}, "sites": [["Rh", "4c", 0, 0.1028, 0.25], ["Zn", "4c", 0, 0.4361, 0.25], ["Zn", "4c", 0, 0.7674, 0.25]]}}, "values": {"formation_energy_eV_per_atom": -0.428, "energy_above_hull_meV_per_atom": 0, "cohesive_energy_eV_per_atom": 3.22, "band_gap_eV": 0.0, "states_at_fermi_level_per_eV_per_atom": 0.21, "unenhanced_sommerfeld_coefficient_mJ_per_K2_per_mol_of_atoms": 0.5, "density_g_per_cm3": 9.63, "volume_Å3_per_atom": 13.44, "magnetic_order": "none", "dimensions_of_bonding": 3, "is_polar": false, "nearest_neighbours_Å": {"Rh–Zn": 2.6, "Zn–Zn": 2.6}, "neighbours": {"Rh": "10 Zn at 2.60 to 2.68 Å and 2 Rh at 3.00 Å", "Zn1": "6 Rh (4 at 2.60 and 2 at 2.63 Å) and 6 Zn (2 at 2.65, 2 at 2.67 and 2 at 3.00 Å)", "Zn2": "8 Zn (4 at 2.60, 2 at 2.65 and 2 at 3.00 Å) and 4 Rh (2 at 2.62 and 2 at 2.68 Å)"}, "lowest_mixture_of_other_formulas": [{"formula": "Rh2Zn5", "space_group": "Pbam", "share_of_atoms": 0.667, "formation_energy_eV_per_atom": -0.411, "structure_is_by_analogy": true}, {"formula": "Rh3Zn4", "space_group": "R-3", "share_of_atoms": 0.333, "formation_energy_eV_per_atom": -0.451, "structure_is_from": "Alexandria"}], "energy_above_that_mixture_meV_per_atom": -4}, "notes_on_the_results": {"notes": ["Another structure of this formula, one built by analogy with a form of Mg₂Rh, in space group I4/mmm, lies 55 meV per atom above the crystal.", "The relaxed crystal is itself among the listed phases, one from Alexandria.", "No lower state came from starting with parallel spins."]}, "run_times": {"relaxation_and_ground_state": ["The learned potential PET-MAD, first guess at the structure, which DFT may not use (6 atoms): 11 s on 4 vCPUs (AMD EPYC).", "r²SCAN single point, 5 runs (6 atoms): from 9 s (450 k-points, light settings) to 15 s (1,120 k-points) on 4 vCPUs (AMD EPYC), summing to 58 s.", "r²SCAN relaxation (6 atoms, 450 k-points, 5 steps): 15 s on 4 vCPUs (AMD EPYC).", "r²SCAN single point with band energies (6 atoms, 560 k-points, bands at 451 k-points): 9 s on 16 vCPUs (AMD EPYC).", "Together these used 8.0 vCPU-minutes."]}}